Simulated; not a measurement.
{"formula": "CrV3Sb2(PO4)6", "space_group": "P1", "property": "orbital make-up of the electronic states", "method": {"name": "r²SCAN+U (U = 1 eV on Cr and 1 eV on V), with Löwdin's projections of the states", "program": "our DFT code", "known_error": "In our tests on eleven compounds of Cr to Ni, VASP's U, which acts on other orbitals than our DFT code's, gave the d states 1 to 9 points more of the valence edge, in one made the lowest empty state another band's, and moved the d states' centre up by up to 0.4 eV and the anion's p down by up to 0.6 in the five where those were compared, while another choice of orbitals often changes a share by 10 to 60% of itself."}, "notes": ["Our DFT code projects the states on free atoms' orbitals, made orthogonal by Löwdin's method, and our own script averages over energy, so counts and shares are approximate.", "A shell's centre is the mean energy of the middle 80% of its filled states, over all its element's atoms, and its marks are the means around their 10% and 90% points. Its count includes its share of the bonds, so a formally empty shell has one too.", "What a shell has below the lowest energy that is counted, as in the 2s bands of N, O and F, is left out, so its count can be short.", "Energies are from the valence-band top, and states are counted down to −12 eV, or −17 for Sb 5s. A shell may have gaps between its marks, so its centre is a mean and needn't be a level. Weight in a distant band can pull a mark far out, and the centre too.", "The U lowers the filled states of the shell that it acts on and raises the empty ones, so these figures depend on its size.", "The shares of the highest filled and the lowest empty state are means over any states that are degenerate with them. Those within 0.3 eV can differ, since a flatter band nearby can outweigh that state.", "The rest of the states lies in shells that aren't named, such as most elements' outer s, or in no orbital, as between the atoms. Most metals' empty p shells aren't projected on, so their neighbours' counts and shares take in part of that weight.", "These states are calculated without spin–orbit coupling, which would split Sb 5p.", "The remaining notes are on the crystal's structure and ground state.", "In our tests on oxides, the gap in r²SCAN with a U missed measured ones by 0.5 eV on average, and was about as often too wide as too narrow.", "r²SCAN+U can choose the wrong magnetic order, or give one to a crystal that really has none.", "With a U, an order of the d orbitals can distort a crystal far more than it really does."], "caution": "The crystal's structure or ground state is in some doubt; see the notes after the results.", "values": {"filled_shells": {"Cr 3d": {"electrons_per_atom": 4.0, "centre_eV": -3.45, "lower_mark_eV": -7.4, "upper_mark_eV": -1.3}, "V 3d": {"electrons_per_atom": 3.0, "centre_eV": -2.38, "lower_mark_eV": -7.3, "upper_mark_eV": -0.1}, "Sb 5s": {"electrons_per_atom": 1.8, "centre_eV": -7.73, "lower_mark_eV": -11.9, "upper_mark_eV": -2.1}, "Sb 5p": {"electrons_per_atom": 1.3, "centre_eV": -5.89, "lower_mark_eV": -9.1, "upper_mark_eV": -2.7}, "P 3p": {"electrons_per_atom": 1.0, "centre_eV": -6.74, "lower_mark_eV": -8.3, "upper_mark_eV": -3.8}, "O 2p": {"electrons_per_atom": 5.0, "centre_eV": -4.66, "lower_mark_eV": -8.2, "upper_mark_eV": -2.2}}, "shares_within_0.3_eV_of_the_valence_band_top_percent": {"V 3d": 73, "O 2p": 22, "P 3p": 1, "Sb 5p": 1, "the rest": 2}, "shares_within_0.3_eV_of_the_conduction_band_bottom_percent": {"V 3d": 81, "O 2p": 10, "Sb 5p": 5, "P 3p": 1, "Cr 3d": 1, "the rest": 2}, "shares_of_the_highest_filled_state_percent": {"V 3d": 70, "O 2p": 27, "P 3p": 1, "the rest": 2}, "shares_of_the_lowest_empty_state_percent": {"V 3d": 79, "O 2p": 10, "Sb 5p": 6, "P 3p": 1, "Cr 3d": 1, "the rest": 2}, "other_spins_edge_below_the_valence_band_top_eV": 0.09, "other_spins_edge_above_the_conduction_band_bottom_eV": 0.2, "top_and_bottom_have_opposite_spins": false}, "structure": {"cell": {"a": 8.549, "b": 8.563, "c": 8.835, "alpha": 61.43, "beta": 89.93, "gamma": 60.08}, "sites": [["Cr", "1a", 0, 0, 0], ["V", "1a", 0.2933, 0.4115, 0.8842], ["V", "1a", 0.5025, 0.9981, 0.4993], ["V", "1a", 0.7955, 0.4113, 0.3851], ["Sb", "1a", 0.1326, 0.7327, 0.4047], ["Sb", "1a", 0.6333, 0.7327, 0.9071], ["P", "1a", 0.1127, 0.4894, 0.2011], ["P", "1a", 0.188, 0.913, 0.7019], ["P", "1a", 0.3987, 0.9113, 0.1996], ["P", "1a", 0.6154, 0.1976, 0.7032], ["P", "1a", 0.6896, 0.199, 0.2015], ["P", "1a", 0.9002, 0.4839, 0.7054], ["O", "1a", 0.0388, 0.1194, 0.5292], ["O", "1a", 0.0689, 0.5017, 0.7101], ["O", "1a", 0.0948, 0.6874, 0.1962], ["O", "1a", 0.1404, 0.511, 0.0248], ["O", "1a", 0.1673, 0.9047, 0.8761], ["O", "1a", 0.2127, 0.7222, 0.7055], ["O", "1a", 0.2159, 0.9023, 0.1987], ["O", "1a", 0.2767, 0.2942, 0.3706], ["O", "1a", 0.3515, 0.1132, 0.0276], ["O", "1a", 0.3866, 0.8883, 0.6998], ["O", "1a", 0.4301, 0.3596, 0.7103], ["O", "1a", 0.4384, 0.8987, 0.3744], ["O", "1a", 0.5334, 0.3225, 0.0298], ["O", "1a", 0.5568, 0.714, 0.2065], ["O", "1a", 0.5853, 0.0294, 0.6996], ["O", "1a", 0.6477, 0.3157, 0.5282], ["O", "1a", 0.6676, 0.0591, 0.377], ["O", "1a", 0.7262, 0.3523, 0.2088], ["O", "1a", 0.73, 0.6827, 0.7055], ["O", "1a", 0.7813, 0.053, 0.875], ["O", "1a", 0.841, 0.5121, 0.5284], ["O", "1a", 0.881, 0.0222, 0.1969], ["O", "1a", 0.9223, 0.518, 0.209], ["O", "1a", 0.9282, 0.2896, 0.8758]], "relaxed_in": "r²SCAN+U (U = 1 eV on Cr and 1 eV on V)", "starting_structure": "a calculated one from the Materials Project"}, "ground_state": {"method": "r²SCAN+U", "program": "our DFT code", "energy_above_hull_meV_per_atom": 54, "magnetic_order": "ferrimagnetic", "kind_of_order_is_decided_in_this_method": false}, "notes_on_the_results": {"notes": ["The remaining notes are on the crystal's structure and ground state.", "The crystal's relaxation began in space group R3 with 36 atoms in the primitive cell, and didn't keep that symmetry.", "The magnetic order is undecided, since the lowest states are too close to rank with confidence.", "The electrons with a U may settle in several states, and this is the lowest that a search found in this cell."]}, "run_times": {"this_property": ["Our DFT code, r²SCAN+U single point with density of states (36 atoms, 4×4×4 k-mesh, 576-point k-mesh for the density of states, spin-polarised): 13 min on 16 vCPUs (AMD EPYC)."]}}